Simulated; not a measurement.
{"formula": "ErPdGa2", "space_group": "Cmcm", "property": "orbital make-up of the electronic states", "method": {"name": "r²SCAN, with Löwdin's projections of the states", "program": "our DFT code", "known_error": "In our tests on 61 crystals, our DFT code and VASP agreed within 0.05 eV on a centre and 1 point on a share nine times in ten, but another choice of orbitals often changes a share by 10 to 60% of itself, and typically moves a centre by 0.1 eV, or by 0.3 for an early metal's d and 0.7 for a metal's p."}, "notes": ["Our DFT code projects the states on free atoms' orbitals, made orthogonal by Löwdin's method, and our own script averages over energy, so counts and shares are approximate.", "A shell's centre is the mean energy of the middle 80% of its filled states, over all its element's atoms, and its marks are the means around their 10% and 90% points. Its count includes its share of the bonds, so a formally empty shell has one too.", "Energies are from the Fermi level, and states are counted down to −12 eV, or −17 for Er 5d, Ga 4s and Ga 4p. A shell may have gaps between its marks, so its centre is a mean and needn't be a level. Weight in a distant band can pull a mark far out, and the centre too.", "Densities of states are of both spins, and are converged to about 5%, except beside narrow peaks and in dips. Those at the Fermi level are averaged over about 0.1 eV, so beside a steep edge they take in its tail.", "The rest of the states lies in shells that aren't named, such as most elements' outer s, or in no orbital, as between the atoms. Most metals' empty p shells aren't projected on, so their neighbours' counts and shares take in part of that weight.", "The d shell of Er is wide enough to take in part of the neighbours' states, so its weight in the filled states and at the Fermi level can be too high.", "The remaining notes are on the crystal's structure and ground state.", "Er is calculated as trivalent, with its 4f electrons held in the core, so their moment and levels are left out. Its PAW file is pslibrary's, regenerated with an added f projector that was set by agreement with VASP."], "values": {"filled_shells": {"Er 5d": {"electrons_per_atom": 2.1, "centre_eV": -2.64, "lower_mark_eV": -7.0, "upper_mark_eV": -0.3}, "Pd 4d": {"electrons_per_atom": 9.2, "centre_eV": -3.6, "lower_mark_eV": -4.9, "upper_mark_eV": -2.2}, "Ga 4s": {"electrons_per_atom": 1.0, "centre_eV": -6.78, "lower_mark_eV": -9.2, "upper_mark_eV": -2.1}, "Ga 4p": {"electrons_per_atom": 2.2, "centre_eV": -2.97, "lower_mark_eV": -7.1, "upper_mark_eV": -0.5}}, "states_at_the_fermi_level_per_eV_per_atom": 0.36, "mean_states_per_eV_per_atom_in_ranges_from_the_fermi_level": {"−1.5 to 0 eV": 0.53, "−0.3 to 0 eV": 0.44, "0 to 0.3 eV": 0.29, "0 to 1.5 eV": 0.31}, "shares_at_the_fermi_level_percent": {"Er 5d": 42, "Ga 4p": 37, "Pd 4d": 12, "Ga 4s": 4, "the rest": 6}, "states_at_the_fermi_level_per_eV_per_atom_of_its_element": {"Er 5d": 0.61, "Pd 4d": 0.17, "Ga 4s": 0.028, "Ga 4p": 0.26}}, "structure": {"cell": {"a": 4.378, "b": 10.006, "c": 6.543}, "sites": [["Er", "4c", 0, 0.0884, 0.25], ["Pd", "4c", 0, 0.7992, 0.25], ["Ga", "8f", 0, 0.3729, 0.0537]], "relaxed_in": "r²SCAN", "starting_structure": "a calculated one from the Materials Project"}, "ground_state": {"method": "r²SCAN", "program": "our DFT code", "energy_above_hull_meV_per_atom": 0, "magnetic_order_without_4f_moments": "none"}, "notes_on_the_results": {"notes": ["Within 1.5 eV of the Fermi level the density of states, per eV and atom and averaged over about 0.1 eV, is highest (0.67) at −1.30 eV. It stays above half of that from −1.68 to +0.08 eV, which reaches beyond those 1.5 eV. Within 1.5 eV of the Fermi level it is lowest (0.17) at +0.65 eV."]}, "run_times": {"this_property": ["Our DFT code, r²SCAN single point with density of states (8 atoms, 486 k-points, 2,560-point k-mesh for the density of states): 35 s on 16 vCPUs (AMD EPYC)."]}}